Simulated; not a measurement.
{"formula": "Ag2MgGeS4", "space_group": "I-4", "property": "point defect", "of": {"defect": "interstitial H"}, "method": {"name": "HSE06 supercell at one k-point, with the atoms held where r²SCAN left them after a search in PBEsol, and corrected for its size", "program": "VASP 6.6.1, with our DFT code for the band gap and the permittivities, and pydefect 0.10.1 for the correction", "known_error": "Hydrogen's levels were 0.09 eV from measured ones on average in eight semiconductors."}, "notes": ["Charges from +1 to −3 were calculated, in a supercell of 48 atoms whose images lie 10.6 Å apart. There, at one mean-value k-point, away from Γ, VASP relaxed 17 defect structures with PBEsol, and then, with r²SCAN, the best at each charge that the defect held. A relaxation stops, often at its first step in the second functional, once it is predicted to gain under 4 meV more in the first or 8 meV in the second, and that gain is counted. One that runs out of steps may have up to 50 meV left. The size correction (after Kumagai and Oba) uses a static permittivity of 7.9 to 8.3 by axis.", "Only its likeliest places were calculated, so a lower one may have been missed. Only the nearest neighbours are listed, so longer bonds may be left out.", "The remaining notes are on the crystal's structure and ground state.", "r²SCAN puts Cu's and Ag's filled d levels too high, so such a compound's gap is typically 0.6 to 1.1 eV too narrow, and can close."], "caution": "Some of these results are doubtful; see the notes after them.", "values": {"host_band_gap_eV": 2.43, "stable_charges": [1, -1], "transition_levels": [{"charges": "+1/-1", "above_valence_band_eV": 1.93, "below_conduction_band_eV": 0.49}]}, "structure": {"cell": {"a": 5.754, "c": 10.812}, "sites": [["Ag", "2a", 0, 0, 0], ["Ag", "2c", 0, 0.5, 0.25], ["Mg", "2b", 0, 0, 0.5], ["Ge", "2d", 0, 0.5, 0.75], ["S", "8g", 0.217, 0.2689, 0.6314]], "relaxed_in": "r²SCAN", "starting_structure": "a calculated one, made by putting other elements into a structure from the Materials Project or the Crystallography Open Database and relaxing it with the learned potential PET-OMat"}, "ground_state": {"method": "r²SCAN", "program": "our DFT code", "energy_above_hull_meV_per_atom": 3, "magnetic_order": "none"}, "notes_on_the_results": {"notes": ["VASP then ran HSE06 on four of the defect's structures and on the perfect cell, with the atoms held. Those are the states that were stable in r²SCAN or might become so, and the hybrid hasn't tested any other charge. The valence-band top is the perfect cell's highest level, moved by r²SCAN's step from its k-point to the true top, and the gap of 2.4 eV is HSE06's by our DFT code.", "As the Fermi level rises through the gap, the defect's charge goes from +1 to −1. (+1/−1) lies 1.93 eV above the valence-band top and 0.49 eV below the conduction-band bottom. It takes more than one electron at once (negative U), and there the charge 0 lies 0.37 eV higher.", "Counting from the valence-band top, the study from r²SCAN's energies, in the same gap, has (+1/−1) at 1.82 eV.", "At a charge of +1, it has 1 S at 1.37 Å, and one Ag atom has moved 0.8 Å away from it. At a charge of −1, it has 1 Ge at 1.59 Å.", "HSE06 often makes so wide a gap too narrow, by a few tenths of an eV or, in the widest, by over 2 eV, so levels may lie further from one edge or both than is given, and one just inside the true gap may be missed."]}, "run_times": {"this_property": ["Our DFT code, r²SCAN single point (8 atoms, 4×4×4 k-mesh): 7 s on 4 vCPUs (AMD EPYC).", "Our DFT code, HSE06 single point with band energies (8 atoms, 4×4×4 k-mesh, bands at 1 k-point): 36 s on 16 vCPUs (AMD EPYC).", "Our DFT code, r²SCAN single point with band energies (8 atoms, 5×5×5 k-mesh, bands at 4 k-points): 7 s on 4 vCPUs (AMD EPYC).", "Our DFT code, r²SCAN DFPT Γ-point phonons, permittivity and Born charges with their ground state (8 atoms, 75 k-points, further k-points of its own for the field's response): 33 s on 16 vCPUs (AMD EPYC).", "pydefect, finite-size charge corrections, 25 runs: 2 to 4 s each on 4 vCPUs, summing to 57 s.", "Its runs, timed or not, include those on the perfect crystal, and the semilocal search for the defect's structures."]}}